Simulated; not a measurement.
{"formula": "HoRhIn5", "space_group": "P4/mmm", "property": "electric field gradients and quadrupole couplings", "method": {"name": "r²SCAN", "program": "our DFT code", "known_error": "In our tests on 74 crystals, 83 quadrupole couplings of various elements lay typically 10% from the measured ones, and within 25% four times in five, though small ones can be far off."}, "notes": ["The gradients are for atoms at rest. Vzz is the tensor's principal value of largest size. A coupling is the size of eQVzz/h, for the isotope's tabulated quadrupole moment Q (Stone, IAEA, INDC(NDS)-0833, 2021). A site's number counts its element's sites in the structure's order.", "Spin–orbit coupling is left out, which can move the gradients at and beside In. In our tests it moved some heavy elements' by next to nothing, and Bi's in Bi₂Se₃ by over half.", "In our tests on five metals of lanthanides with 4f in the core, each relaxed in both codes, our DFT code's and VASP's gradients at atoms other than the lanthanide and Pt differed by up to a quarter, and small ones and their asymmetries by more.", "Any hyperfine field from the 4f moments of Ho is left out.", "The remaining notes are on the crystal's structure and ground state.", "Ho is calculated as trivalent, with its 4f electrons held in the core, so their moment and levels are left out. Its PAW file is pslibrary's, regenerated with an added f projector that was set by agreement with VASP."], "caution": "Some of these results are doubtful; see the notes after them.", "values": {"sites": {"Ho": {"Vzz_1e21_V_per_m2": null}, "Rh": {"Vzz_1e21_V_per_m2": null}, "In1": {"Vzz_1e21_V_per_m2": 7.87, "asymmetry": 0.0, "Vzz_axis": "along c", "isotope": "115In", "quadrupole_coupling_size_MHz": 147, "highest_NQR_line_MHz": 24.5}, "In2": {"Vzz_1e21_V_per_m2": 20.0, "asymmetry": 0.46, "Vzz_axis": "at right angles to c", "isotope": "115In", "quadrupole_coupling_size_MHz": 373, "highest_NQR_line_MHz": 61.0}}}, "structure": {"cell": {"a": 4.618, "c": 7.416}, "sites": [["Ho", "1a", 0, 0, 0], ["Rh", "1b", 0, 0, 0.5], ["In", "1c", 0.5, 0.5, 0], ["In", "4i", 0, 0.5, 0.3005]], "relaxed_in": "r²SCAN", "starting_structure": "a calculated one from the Materials Project"}, "ground_state": {"method": "r²SCAN", "program": "our DFT code", "energy_above_hull_meV_per_atom": 0, "magnetic_order_without_4f_moments": "none"}, "notes_on_the_results": {"notes": ["In 10²¹ V/m², Vzz comes out as −2.24 (asymmetry 0.00) at Ho. That isn't given as a value, since the 4f electrons are frozen as a round shell, which leaves out their own gradient.", "In 10²¹ V/m², Vzz comes out as −0.04 (asymmetry 0.00) at Rh. That isn't given as a value, since it changes much with the k-points.", "By Löwdin's projections, In1's p orbital along the axis of Vzz holds 0.64 electrons, and the two across it 0.74 each on average; In2's p orbital along the axis of Vzz holds 0.51 electrons, and the two across it 0.74 each on average. These counts move charge from anions to cations, so they compare only between sites with like neighbours, and to about 0.03 electron. In our tests such counts followed large changes of a gradient, but not always those of about 10%."]}, "run_times": {"this_property": ["Our DFT code, r²SCAN single point with electric field gradients (7 atoms, 2,592 k-points): 15 s on 16 vCPUs (AMD EPYC).", "Our DFT code, r²SCAN single point with electric field gradients (7 atoms, 1,210 k-points): 27 s on 4 vCPUs (AMD EPYC).", "Our DFT code, r²SCAN single point (7 atoms, 576 k-points): 23 s on 4 vCPUs (AMD EPYC).", "Together these used 7.3 vCPU-minutes."]}}